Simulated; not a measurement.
{"material": "amorphous SiO₂/largely crystalline HfO₂ with an oxide layer of 75% Th and 25% B", "family": "dipole layers between amorphous silica and largely crystalline hafnia", "design": {"dopant": "B", "codopant": "Th", "share": 75}, "added_cations_1e14_per_cm2": {"B": 1.81, "Th": 5.44}, "method": "Learned potentials made this structure. NEP89 quenched the two films, and PET-MAD relaxed them, and then, with every mass set to 25 u, melted the middle of the stack at 5000 K, held it at 3200 K for 4.5 ps, cooled it to 1400 K in 9 ps and then to 100 K, and relaxed it. r²SCAN at 500 eV (PAW, Γ point, dipole correction) then relaxed it for up to 12 steps, towards 0.12 eV/Å. Atoms tagged 0 stayed where the potentials put them, and those tagged 2 moved as one body. The undoped stacks' and crystalline oxides' values were calculated beforehand in the DFT code, with the same PAW files. A threshold shift is the vacuum step of a blank, which is the same stack with a layer of HfO₂, less this stack's.", "check_against_measurements": "This method missed its check: for six elements, differences between mean shifts were 0.32 V off, where 0.25 was allowed and predicting no change gives 0.44. That supports a large change's direction, and not its size. The other quantities are unchecked. No measured shift was compared for B. No measured shift was compared for Th.", "limits": "There is no silicon channel, gate metal or fixed charge, and the layer was put at the interface by hand. The potentials have no explicit long-range electrostatics. PET-MAD's energies favour large dipoles more than r²SCAN's do, so it probably exaggerates differences between layers. The slab's free faces can set its gap. The melt's height is fixed by an assumed volume for each oxide, which the added thickness mostly repeats.", "note": "This is one small glass. Its step scatters from glass to glass by 0.6 to 1.2 V, depending on the layer, so only the mean of many is a prediction. A state's shares are as the DFT code divides it among the atoms, and another division would give other shares.", "zero_of_the_shifts": "The blank only adds HfO₂ to HfO₂, which should shift nothing, yet its vacuum step lies 0.26 ± 0.05 V from that of the stack with no layer, for an unknown cause. So the zero of these shifts is unsure by about that much, and those from the blank were mostly more negative than the measured ones.", "threshold_shift_of_all_cells_V": {"mean": -0.376, "standard_error": 0.064, "cells": 128, "mean_from_the_stack_with_no_layer": -0.111}, "r2SCAN": {"vacuum_step_hafnia_less_silica_eV": 0.443, "slab_gap_eV": 3.73, "highest_filled_state_shares": {"O": 0.94, "Si": 0.01, "Hf": 0.03, "Th": 0.03, "B": 0.0}, "lowest_empty_state_shares": {"O": 0.58, "Si": 0.2, "Hf": 0.02, "Th": 0.19, "B": 0.0}, "threshold_shift_V": -0.897, "largest_force_left_eV_per_angstrom": 1.042, "dopants": {"B": {"effective_coordination_number": 2.96, "oxygen_bond_angstrom": 1.38, "share_of_its_oxygens_on_Si": 0.33, "share_of_its_oxygens_on_Hf": 0.5}, "Th": {"effective_coordination_number": 5.93, "oxygen_bond_angstrom": 2.355, "share_of_its_oxygens_on_Si": 0.39, "share_of_its_oxygens_on_Hf": 0.67}}, "Si_O_Si_bridges": 38, "oxygens_on_one_Si": 20, "O_O_bonds": 0}, "structure_from_the_learned_potentials": {"cell_angstrom": [10.5, 10.5, 30.0], "elements": "O O Si Si Si O O O Si O O Si O O Si O Si O Si Si O O O O O Si O Si O O O O Si O Si Si O O Si O O O O Si O O O O O O Si O O Si O O O O O O Si O Si O Si Si O O O Si Si O O O O O O O Hf O O Hf O Hf O Hf Hf O Hf O Hf Hf O O Hf O O O Hf O O O O O O Hf O O Hf O O Hf O O Hf O Hf O Hf O Hf Hf Hf O Hf O Hf O O O Hf O O O O O O O O O Hf O O Hf Th B B Th O O O Th Th O Th O O O Th O O O O O O O O", "tags": "11100011100110011011101000011110000000100010011110101111001111101011100022111121112122111221121122212221122111211111211112212211121212112211111211111111111111111111111", "positions_angstrom": [[6.578, 8.468, 9.886], [9.656, 1.912, 13.081], [9.676, 3.606, 12.943], [5.177, 0.056, 6.973], [10.236, 8.836, 7.358], [8.065, 0.122, 8.672], [4.982, 3.607, 10.575], [0.243, 1.362, 10.03], [5.108, 1.232, 14.091], [1.141, 4.42, 7.752], [4.697, 5.555, 5.792], [3.284, 3.42, 10.685], [2.404, 6.54, 18.814], [2.021, 5.082, 5.387], [1.091, 3.98, 6.186], [0.291, 7.972, 11.284], [7.355, 7.148, 10.476], [6.965, 6.523, 6.935], [0.892, 8.392, 9.834], [6.171, 4.366, 9.626], [1.367, 6.857, 9.327], [5.476, 10.496, 8.536], [8.597, 3.711, 11.768], [4.266, 1.364, 6.573], [8.49, 2.088, 6.943], [3.159, 6.142, 5.918], [2.283, 10.496, 5.602], [6.673, 10.062, 9.535], [9.846, 3.574, 16.676], [2.785, 1.918, 10.433], [6.405, 5.781, 10.488], [9.384, 10.019, 6.562], [2.674, 8.983, 6.116], [4.204, 9.258, 6.693], [2.622, 1.268, 6.586], [8.585, 3.684, 6.599], [8.774, 4.814, 7.779], [2.877, 6.382, 7.505], [1.724, 0.829, 9.702], [6.706, 0.15, 6.366], [2.934, 7.616, 5.234], [1.292, 8.655, 6.947], [1.271, 0.41, 12.968], [8.154, 0.487, 7.094], [1.854, 2.555, 6.007], [8.426, 6.78, 9.345], [2.76, 4.592, 9.718], [4.32, 2.764, 14.555], [7.304, 3.267, 9.536], [9.471, 7.399, 7.166], [2.398, 0.22, 14.137], [7.084, 4.106, 6.008], [5.206, 5.679, 15.996], [10.199, 0.392, 13.402], [3.898, 0.339, 13.494], [8.192, 7.546, 11.815], [10.009, 3.853, 5.753], [5.543, 4.683, 8.156], [9.366, 9.92, 12.339], [0.598, 4.28, 12.588], [5.301, 6.36, 14.482], [2.276, 1.645, 15.012], [9.58, 8.267, 12.337], [2.164, 1.002, 8.145], [8.666, 4.346, 15.79], [2.068, 5.464, 8.568], [1.136, 6.591, 15.696], [6.858, 0.429, 10.842], [5.868, 0.54, 15.269], [8.352, 6.4, 7.798], [6.032, 5.204, 6.682], [10.206, 9.215, 8.939], [9.275, 3.291, 23.122], [1.77, 10.152, 22.503], [9.945, 1.699, 21.379], [6.041, 5.247, 13.52], [1.857, 10.472, 19.186], [9.312, 3.19, 19.345], [3.212, 8.552, 22.951], [9.97, 10.287, 14.855], [0.736, 0.842, 17.238], [0.281, 8.602, 15.669], [9.854, 8.635, 24.766], [5.805, 3.646, 21.855], [1.8, 1.557, 24.428], [2.981, 1.515, 22.765], [6.058, 0.245, 17.21], [4.809, 5.648, 21.774], [5.222, 3.73, 12.745], [4.029, 3.334, 22.917], [8.587, 1.372, 22.917], [0.508, 0.04, 20.845], [7.656, 9.214, 21.041], [6.711, 4.708, 23.662], [5.782, 10.49, 21.862], [1.918, 1.707, 20.993], [9.666, 6.985, 22.88], [7.113, 7.698, 24.693], [5.837, 6.572, 23.741], [4.963, 3.693, 20.056], [9.78, 10.127, 22.626], [1.405, 3.507, 22.628], [1.881, 8.603, 24.581], [7.523, 4.542, 21.133], [2.817, 8.029, 20.95], [0.527, 6.878, 24.341], [1.624, 6.767, 22.643], [5.16, 9.438, 20.22], [3.994, 5.419, 19.734], [2.327, 4.976, 20.866], [1.793, 4.982, 24.651], [8.903, 8.906, 19.026], [8.568, 5.853, 16.32], [6.031, 1.958, 12.977], [9.561, 1.819, 17.828], [7.959, 7.069, 19.463], [8.62, 5.195, 22.882], [7.943, 1.09, 17.191], [0.507, 3.328, 20.71], [4.478, 1.404, 21.138], [1.09, 6.76, 20.516], [2.924, 5.128, 22.942], [0.412, 3.34, 24.322], [5.182, 6.933, 19.139], [8.283, 8.495, 23.288], [9.796, 1.375, 24.61], [6.327, 7.763, 20.655], [10.056, 5.139, 21.19], [0.063, 8.499, 20.332], [7.28, 10.288, 23.286], [5.749, 3.98, 17.062], [9.816, 5.166, 24.662], [9.654, 0.256, 19.279], [5.297, 8.343, 22.504], [7.308, 6.867, 22.279], [1.417, 9.042, 17.413], [3.842, 6.718, 24.003], [4.208, 10.476, 23.189], [1.392, 3.186, 18.876], [4.062, 0.282, 17.9], [8.566, 5.068, 19.48], [6.833, 1.911, 22.041], [2.34, 4.05, 15.138], [0.588, 10.225, 24.216], [8.606, 1.789, 10.638], [2.906, 2.836, 14.899], [1.285, 10.314, 17.901], [3.516, 2.008, 19.137], [3.258, 3.879, 12.251], [7.242, 3.582, 15.808], [9.317, 8.413, 17.104], [1.376, 4.948, 17.348], [3.59, 8.691, 18.583], [9.26, 4.361, 14.288], [6.896, 7.303, 16.913], [3.7, 4.328, 17.951], [10.218, 7.703, 13.726], [10.451, 5.847, 18.868], [1.696, 5.874, 13.657], [3.794, 6.492, 13.843], [1.923, 9.693, 10.029], [5.532, 2.169, 17.801], [6.309, 7.569, 14.735], [5.122, 8.73, 16.952], [2.075, 9.359, 14.895], [6.907, 4.93, 18.268], [7.111, 9.325, 18.287]]}, "structure_after_r2SCAN": {"cell_angstrom": [10.5, 10.5, 30.0], "elements": "O O Si Si Si O O O Si O O Si O O Si O Si O Si Si O O O O O Si O Si O O O O Si O Si Si O O Si O O O O Si O O O O O O Si O O Si O O O O O O Si O Si O Si Si O O O Si Si O O O O O O O Hf O O Hf O Hf O Hf Hf O Hf O Hf Hf O O Hf O O O Hf O O O O O O Hf O O Hf O O Hf O O Hf O Hf O Hf O Hf Hf Hf O Hf O Hf O O O Hf O O O O O O O O O Hf O O Hf Th B B Th O O O Th Th O Th O O O Th O O O O O O O O", "tags": "11100011100110011011101000011110000000100010011110101111001111101011100022111121112122111221121122212221122111211111211112212211121212112211111211111111111111111111111", "positions_angstrom": [[6.561, 8.501, 9.865], [9.251, 1.881, 13.159], [9.046, 3.585, 13.196], [5.177, 0.056, 6.973], [10.236, 8.836, 7.358], [8.065, 0.122, 8.672], [5.008, 3.575, 10.566], [0.189, 1.382, 10.026], [4.702, 1.262, 14.354], [1.141, 4.42, 7.752], [4.697, 5.555, 5.792], [3.304, 3.407, 10.695], [1.866, 6.742, 19.142], [2.021, 5.082, 5.387], [1.091, 3.98, 6.186], [0.192, 7.998, 11.282], [7.296, 7.163, 10.455], [6.965, 6.523, 6.935], [0.866, 8.397, 9.864], [6.155, 4.378, 9.643], [1.362, 6.863, 9.339], [5.476, 10.496, 8.536], [7.678, 3.578, 12.271], [4.266, 1.364, 6.573], [8.49, 2.088, 6.943], [3.159, 6.142, 5.918], [2.283, 10.496, 5.602], [6.674, 10.086, 9.531], [9.168, 3.926, 17.13], [2.757, 1.92, 10.417], [6.341, 5.812, 10.475], [9.384, 10.019, 6.562], [2.674, 8.983, 6.116], [4.204, 9.258, 6.693], [2.622, 1.268, 6.586], [8.585, 3.684, 6.599], [8.774, 4.814, 7.779], [2.877, 6.382, 7.505], [1.682, 0.847, 9.704], [6.706, 0.15, 6.366], [2.934, 7.616, 5.234], [1.292, 8.655, 6.947], [0.934, 0.493, 13.248], [8.154, 0.487, 7.094], [1.854, 2.555, 6.007], [8.386, 6.781, 9.342], [2.786, 4.571, 9.692], [3.962, 2.806, 14.69], [7.385, 3.364, 9.553], [9.471, 7.399, 7.166], [2.03, 0.265, 14.443], [7.084, 4.106, 6.008], [4.599, 5.83, 16.177], [9.847, 0.379, 13.553], [3.514, 0.316, 13.784], [8.099, 7.536, 11.806], [10.009, 3.853, 5.753], [5.543, 4.683, 8.156], [9.215, 9.924, 12.329], [-0.122, 4.265, 12.571], [4.656, 6.467, 14.641], [1.962, 1.678, 15.326], [9.47, 8.281, 12.328], [2.164, 1.002, 8.145], [8.127, 4.57, 16.015], [2.068, 5.464, 8.568], [0.597, 6.644, 15.951], [6.837, 0.497, 10.821], [5.423, 0.607, 15.592], [8.352, 6.4, 7.798], [6.032, 5.204, 6.682], [10.206, 9.215, 8.939], [8.764, 3.46, 23.435], [1.258, 10.32, 22.816], [9.457, 1.858, 21.708], [5.43, 5.36, 13.698], [1.282, 10.724, 19.402], [8.766, 3.371, 19.769], [2.701, 8.721, 23.264], [9.468, 10.209, 14.944], [0.064, 1.015, 17.468], [-0.14, 8.642, 15.95], [9.343, 8.804, 25.079], [5.292, 3.802, 22.159], [1.289, 1.726, 24.741], [2.47, 1.684, 23.078], [5.51, 0.475, 17.545], [4.284, 5.813, 22.079], [5.273, 3.701, 12.804], [3.518, 3.502, 23.231], [8.076, 1.541, 23.23], [0.0, 0.218, 21.135], [7.153, 9.378, 21.335], [6.2, 4.877, 23.975], [5.275, 10.654, 22.174], [1.425, 1.892, 21.288], [9.155, 7.154, 23.194], [6.602, 7.867, 25.006], [5.326, 6.741, 24.054], [4.513, 3.898, 20.31], [9.269, 10.296, 22.94], [0.894, 3.676, 22.941], [1.37, 8.772, 24.895], [6.987, 4.747, 21.418], [2.297, 8.211, 21.262], [0.015, 7.047, 24.654], [1.112, 6.936, 22.956], [4.694, 9.559, 20.555], [3.482, 5.615, 20.062], [1.801, 5.127, 21.161], [1.281, 5.151, 24.964], [8.413, 9.044, 19.284], [7.963, 6.143, 16.178], [5.702, 1.811, 13.224], [8.994, 2.076, 18.238], [7.436, 7.25, 19.76], [8.109, 5.364, 23.196], [7.262, 1.554, 17.717], [-0.021, 3.509, 21.047], [3.994, 1.613, 21.45], [0.545, 6.927, 20.85], [2.412, 5.297, 23.255], [-0.099, 3.509, 24.635], [4.666, 7.097, 19.457], [7.771, 8.664, 23.601], [9.285, 1.544, 24.923], [5.832, 7.911, 20.979], [9.543, 5.328, 21.515], [-0.432, 8.674, 20.618], [6.768, 10.457, 23.599], [5.248, 4.21, 17.22], [9.305, 5.335, 24.976], [9.118, 0.42, 19.582], [4.786, 8.512, 22.817], [6.797, 7.035, 22.603], [0.904, 9.26, 17.654], [3.331, 6.887, 24.316], [3.697, 10.645, 23.502], [0.789, 3.326, 19.149], [3.741, 0.423, 18.569], [8.023, 5.254, 19.765], [6.335, 2.087, 22.352], [1.941, 4.068, 15.276], [0.077, 10.394, 24.529], [8.547, 1.838, 10.721], [2.587, 2.875, 15.092], [0.701, 10.537, 18.134], [2.997, 2.268, 19.46], [3.273, 3.828, 12.249], [6.709, 3.792, 15.922], [8.869, 8.507, 17.362], [0.875, 5.129, 17.708], [3.065, 8.864, 18.962], [8.984, 4.279, 14.65], [6.365, 7.564, 17.005], [3.126, 4.566, 18.278], [10.003, 7.677, 13.728], [9.919, 6.02, 19.183], [1.117, 5.778, 13.895], [3.148, 6.587, 14.02], [1.882, 9.715, 10.054], [4.696, 2.427, 17.737], [5.606, 7.731, 14.886], [4.577, 8.908, 17.274], [1.617, 9.434, 15.198], [6.518, 5.129, 18.376], [6.703, 9.543, 18.427]]}, "run_times": ["melt and quench of 2 cells with the learned potential PET-MAD, 64 runs (167 atoms): 2,367 to 5,486 s each on 4 vCPUs (AMD EPYC, Intel Xeon).", "r²SCAN relaxation, 128 runs (167 atoms): 151 to 1,305 s each on 16 vCPUs (AMD EPYC, Intel Xeon).", "HSE06 single point, 4 runs (167 atoms): 779 to 1,494 s each on 16 vCPUs (AMD EPYC, Intel Xeon)."]}